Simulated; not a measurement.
{"formula": "Gd(IO3)3", "space_group": "P2_1/c", "property": "relaxed structure and formation energy", "method": {"name": "r²SCAN", "program": "our DFT code", "known_error": "On oxides and halides in our tests, it missed measured formation enthalpies by 0.07 eV per atom and volumes by 1% on average. Its competing phases and elements may have used any of our builds. Put on one zero, their energies agreed within 0.13 meV per atom in nine of ten, but about one magnetic run in fifty ended in another state."}, "notes": ["The values with spin–orbit coupling rest on a further run, with no atom moved and the spins started along c. All the others leave it out. In our tests on six compounds, our DFT code and VASP differed by 0.01 eV per atom on average in the coupling's effect on the formation energy.", "The hull is built from a list of measured and predicted phases of these elements, in the same method. Most of those were relaxed by a learned potential and then loosely by DFT, which in a few left the potential's cell as it was.", "A label such as I1 counts that element's sites, in the structure's order.", "The gap in r²SCAN is typically 20 to 30% too narrow, by our tests.", "r²SCAN can choose the wrong magnetic order, or give one to a crystal that really has none."], "caution": "Some of these results are doubtful; see the notes after them.", "values": {"formation_energy_eV_per_atom": -1.035, "energy_above_hull_meV_per_atom": 5, "cohesive_energy_eV_per_atom": 3.6, "band_gap_eV": 3.97, "gap_is_direct": false, "least_direct_gap_eV": 4.03, "density_g_per_cm3": 5.56, "volume_Å3_per_atom": 15.67, "magnetic_order": "ferromagnetic", "kind_of_order_is_decided_in_this_method": false, "net_moment_μB_per_formula_unit": 7.0, "formation_energy_with_spin_orbit_eV_per_atom": -1.02, "band_gap_with_spin_orbit_eV": 3.91, "dimensions_of_bonding": 3, "is_polar": false, "nearest_neighbours_Å": {"I–O": 1.79, "Gd–O": 2.28}, "neighbours": {"Gd": "8 O at 2.28 to 2.55 Å", "I1, I2 and I3": "3 O at 1.79 to 1.82 Å [IO₃ trigonal pyramid]", "O1, O2, O3, O4, O5, O6, O7 and O9": "1 I at 1.79 to 1.82 Å and 1 Gd at 2.28 to 2.55 Å", "O8": "1 I at 1.81 Å"}, "lowest_mixture_of_other_formulas": [{"formula": "I2O5", "space_group": "P2_1/c", "share_of_atoms": 0.538, "formation_energy_eV_per_atom": -0.221, "structure_is_from": "the Materials Project"}, {"formula": "GdO(IO3)", "space_group": "Pca2_1", "share_of_atoms": 0.462, "formation_energy_eV_per_atom": -1.834, "structure_is_by_analogy": true}], "energy_above_that_mixture_meV_per_atom": -69}, "measured": ["Measured at an unlisted temperature: a = 7.136 Å, b = 8.523 Å, c = 13.436 Å and β = 99.72° (Liminga et al., Journal of Chemical Physics 67, 1015, 1977; COD 1530293). The relaxed volume is 1.2% larger. In the measured cell, the relaxed fractional coordinates put every atom within 0.07 Å of its measured place.", "Measured: density 5.7 g/cm³ (single crystal).", "Measured on Gd(IO3)3 (phase not stated): formation enthalpy -327 kcal/mol, or -1.09 eV/atom (298 K).", "Measured on Gd(IO3)3 (phase not stated): formation enthalpy -327 kcal/mol (298 K).", "Measured: volume 15.49 Å³/atom (diffraction)."], "structure": {"cell": {"a": 7.159, "b": 8.58, "c": 13.452, "beta": 99.55}, "sites": [["Gd", "4e", 0.1724, 0.2432, 0.1447], ["I", "4e", 0.167, 0.7058, 0.1114], ["I", "4e", 0.2684, 0.0225, 0.89], ["I", "4e", 0.3293, 0.5437, 0.8573], ["O", "4e", 0.0218, 0.5251, 0.3879], ["O", "4e", 0.0298, 0.1684, 0.4884], ["O", "4e", 0.1495, 0.6932, 0.8243], ["O", "4e", 0.1548, 0.5269, 0.182], ["O", "4e", 0.2291, 0.2093, 0.825], ["O", "4e", 0.3215, 0.08, 0.0204], ["O", "4e", 0.3387, 0.0297, 0.2318], ["O", "4e", 0.3637, 0.6641, 0.047], ["O", "4e", 0.4711, 0.1717, 0.6363]], "relaxed_in": "r²SCAN", "before_relaxation": {"source": "a measured one from the Crystallography Open Database", "space_group": "P2_1/c", "cell": {"a": 7.136, "b": 8.523, "c": 13.436, "beta": 99.72}, "sites": [["Gd", "4e", 0.1734, 0.2461, 0.1446], ["I", "4e", 0.1673, 0.709, 0.1111], ["I", "4e", 0.271, 0.0204, 0.8912], ["I", "4e", 0.3296, 0.5418, 0.8567], ["O", "4e", 0.0241, 0.5278, 0.3873], ["O", "4e", 0.0325, 0.1679, 0.4872], ["O", "4e", 0.1449, 0.6872, 0.8236], ["O", "4e", 0.1611, 0.5296, 0.1821], ["O", "4e", 0.2327, 0.2073, 0.8256], ["O", "4e", 0.3224, 0.0775, 0.0213], ["O", "4e", 0.3407, 0.0322, 0.2314], ["O", "4e", 0.3627, 0.6685, 0.0463], ["O", "4e", 0.4748, 0.1737, 0.636]]}}, "notes_on_the_results": {"notes": ["DFT reaches this structure both by itself and after a learned potential has taken the relaxation's first steps. No distortion of lower symmetry was looked for, except any that an order of spins or orbitals brings, so the crystal may be unstable against one.", "The lowest orders that were compared lie within 1 meV per magnetic atom of each other, so in this method the crystal would order only below about 10 K, if at all, unless other pairs of spins couple more strongly.", "Through its 8 O, Gd shares corners with 8 I. Through its 3 O, I1 shares corners with 2 Gd. Through their 3 O, I2 and I3 each share corners with 3 Gd.", "The formation energy is relative to ferromagnetic hcp Gd, solid I₂ and O₂ molecules.", "The crystal lies 5 meV per atom above another structure of this formula, one from the Materials Project in space group P2_1/c too but with its atoms arranged differently. That structure has a formation energy of −1.040 eV per atom and 15.3 Å³ per atom, and is listed with 52 atoms in its primitive cell. On its own mesh of k-points, that structure's gap is 4.0 eV in r²SCAN (a full calculation may find another magnetic order, and a gap that differs by about 1 eV).", "The magnetic order is undecided, since the lowest states are too close to rank with confidence.", "The band gap is indirect, from the zone-boundary point k = (0.5, 0, 0) to a point near k = (0.36, 0.4, −0.22). Both edges of the gap belong to the majority spin. The least direct gap within one spin lies at a point near k = (0.48, 0, −0.11). Here k is in the reciprocal axes of the conventional cell."]}, "run_times": {"relaxation_and_ground_state": ["The learned potential PET-OMat, first guess at the structure, which DFT may not use (52 atoms): 12 s on 4 vCPUs (AMD EPYC).", "Our DFT code, r²SCAN single point, 21 runs (spin-polarised): from 20 s (52 atoms, 18 k-points, light settings) to 2.4 min (52 atoms, 60 k-points) on 16 vCPUs (AMD EPYC), summing to 14 min.", "Our DFT code, r²SCAN relaxation, 2 runs (52 atoms, spin-polarised): 56 s (12 k-points, 6 steps) and 92 s (18 k-points, 8 steps) on 16 vCPUs (AMD EPYC).", "Our DFT code, r²SCAN single point with band energies, 4 runs (52 atoms, spin-polarised): from 41 s (12 k-points, bands at 21 k-points) to 1.9 min (60 k-points, bands at 82 k-points) on 16 vCPUs (AMD EPYC), summing to 5.4 min.", "Our DFT code, r²SCAN+SOC single point with band energies (52 atoms, 12 k-points, bands at 21 k-points): 2.8 min on 16 vCPUs (AMD EPYC).", "Together these used 6.5 vCPU-hours."]}}